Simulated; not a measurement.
{"formula": "Li2CrP2O7", "space_group": "P2_1", "property": "electric field gradients and quadrupole couplings", "method": {"name": "r²SCAN+U (U = 1 eV on Cr)", "program": "dft", "known_error": "In our tests on 74 crystals, none a known magnet or with a U, 83 quadrupole couplings lay typically 10% from the measured ones, but small ones can be far off, and in four salts with nearly degenerate d orbitals Fe's Mössbauer splittings were mostly 1.6 to 3 times too large."}, "notes": ["The gradients are for atoms at rest. Vzz is the tensor's principal value of largest size. A coupling is the size of eQVzz/h, for the isotope's tabulated quadrupole moment Q (Stone, IAEA, INDC(NDS)-0833, 2021). A site's number counts its element's sites in the structure's order.", "The gradients are those of the magnetic state, whose order, uneven filling of the orbitals or slight distortion can give a site a gradient or an asymmetry that the structure's symmetry forbids. Where it makes a site's atoms differ, the largest is given. An NQR line leaves out the hyperfine field of that order, which would split it.", "The remaining notes are on the crystal's structure and ground state.", "In our tests on oxides, the gap in r²SCAN with a U missed measured ones by 0.5 eV on average, and was about as often too wide as too narrow.", "r²SCAN+U can choose the wrong magnetic order, or give one to a crystal that really has none."], "caution": "The crystal's structure or ground state is in some doubt; see the notes after the results.", "values": {"sites": {"Li1": {"Vzz_1e21_V_per_m2": 0.2, "asymmetry": 0.32, "Vzz_axis": "at 70° to its shortest bond (to O)", "isotope": "7Li", "quadrupole_coupling_size_MHz": 0.196, "highest_NQR_line_MHz": 0.1}, "Li2": {"Vzz_1e21_V_per_m2": 0.175, "asymmetry": 0.68, "Vzz_axis": "at 84° to its shortest bond (to O)", "isotope": "7Li", "quadrupole_coupling_size_MHz": 0.169, "highest_NQR_line_MHz": 0.091}, "Cr": {"Vzz_1e21_V_per_m2": -2.94, "asymmetry": 0.39, "isotope": "53Cr", "quadrupole_coupling_size_MHz": 10.7, "highest_NQR_line_MHz": 5.46}, "P1": {"Vzz_1e21_V_per_m2": 5.49, "asymmetry": 0.55}, "P2": {"Vzz_1e21_V_per_m2": 6.04, "asymmetry": 0.37}, "O1": {"Vzz_1e21_V_per_m2": 9.22, "asymmetry": 0.2, "isotope": "17O", "quadrupole_coupling_size_MHz": 5.71, "highest_NQR_line_MHz": 1.7}, "O2": {"Vzz_1e21_V_per_m2": 9.06, "asymmetry": 0.39, "isotope": "17O", "quadrupole_coupling_size_MHz": 5.61, "highest_NQR_line_MHz": 1.64}, "O3": {"Vzz_1e21_V_per_m2": 9.27, "asymmetry": 0.38, "isotope": "17O", "quadrupole_coupling_size_MHz": 5.74, "highest_NQR_line_MHz": 1.67}, "O4": {"Vzz_1e21_V_per_m2": 8.92, "asymmetry": 0.51, "isotope": "17O", "quadrupole_coupling_size_MHz": 5.52, "highest_NQR_line_MHz": 1.58}, "O5": {"Vzz_1e21_V_per_m2": 13.4, "asymmetry": 0.43, "isotope": "17O", "quadrupole_coupling_size_MHz": 8.31, "highest_NQR_line_MHz": 2.41}, "O6": {"Vzz_1e21_V_per_m2": 8.32, "asymmetry": 0.21, "isotope": "17O", "quadrupole_coupling_size_MHz": 5.15, "highest_NQR_line_MHz": 1.53}, "O7": {"Vzz_1e21_V_per_m2": 8.49, "asymmetry": 0.19, "isotope": "17O", "quadrupole_coupling_size_MHz": 5.25, "highest_NQR_line_MHz": 1.56}}}, "structure": {"cell": {"a": 5.279, "b": 8.479, "c": 7.025, "beta": 110.07}, "sites": [["Li", "2a", 0.0864, 0, 0.3655], ["Li", "2a", 0.26, 0.824, 0.0988], ["Cr", "2a", 0.042, 0.1422, 0.7323], ["P", "2a", 0.3264, 0.4378, 0.0706], ["P", "2a", 0.3328, 0.3423, 0.4783], ["O", "2a", 0.1283, 0.3567, 0.8824], ["O", "2a", 0.1379, 0.4762, 0.4713], ["O", "2a", 0.2037, 0.5941, 0.1042], ["O", "2a", 0.2233, 0.1868, 0.526], ["O", "2a", 0.3323, 0.3188, 0.2511], ["O", "2a", 0.3836, 0.873, 0.383], ["O", "2a", 0.3921, 0.9532, 0.934]], "relaxed_in": "r²SCAN+U (U = 1 eV on Cr)", "starting_structure": "a calculated one from the Materials Project"}, "ground_state": {"method": "r²SCAN+U", "program": "dft", "energy_above_hull_meV_per_atom": 45, "magnetic_order": "ferromagnetic", "kind_of_order_is_decided_in_this_method": false}, "notes_on_the_results": {"notes": ["The remaining notes are on the crystal's structure and ground state.", "Another structure of this formula, one from the Materials Project in space group C2/c, lies 23 meV per atom below the crystal.", "The magnetic order is undecided, since the lowest states are too close to rank with confidence.", "The gap depends on the order: in r²SCAN+U and on the same k-points, another state, with opposed spins and no net moment, has a gap that is 0.12 eV wider.", "The electrons with a U may settle in several states, and this is the lowest that a search found in this cell."]}, "run_times": {"this_property": ["r²SCAN+U single point with electric field gradients (24 atoms, 144 k-points, spin-polarised): 63 s on 16 vCPUs (Intel Xeon)."]}}